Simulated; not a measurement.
{"material": "amorphous SiO₂/largely crystalline HfO₂ with an oxide layer of 50% Ge and 50% Mo", "family": "dipole layers between amorphous silica and largely crystalline hafnia", "design": {"dopant": "Mo", "codopant": "Ge", "share": 50}, "added_cations_1e14_per_cm2": {"Ge": 3.63, "Mo": 3.63}, "method": "Learned potentials made this structure. NEP89 quenched the two films, and PET-MAD relaxed them, and then, with every mass set to 25 u, melted the middle of the stack at 5000 K, held it at 3200 K for 4.5 ps, cooled it to 1400 K in 9 ps and then to 100 K, and relaxed it. r²SCAN at 500 eV (PAW, Γ point, dipole correction) then relaxed it for up to 12 steps, towards 0.12 eV/Å. Atoms tagged 0 stayed where the potentials put them, and those tagged 2 moved as one body. The undoped stacks' and crystalline oxides' values were calculated beforehand in the DFT code, with the same PAW files. A threshold shift is the vacuum step of a blank, which is the same stack with a layer of HfO₂, less this stack's.", "check_against_measurements": "This method missed its check: for six elements, differences between mean shifts were 0.32 V off, where 0.25 was allowed and predicting no change gives 0.44. That supports a large change's direction, and not its size. The other quantities are unchecked. No measured shift was compared for Ge. No measured shift was compared for Mo.", "limits": "There is no silicon channel, gate metal or fixed charge, and the layer was put at the interface by hand. The potentials have no explicit long-range electrostatics. PET-MAD's energies favour large dipoles more than r²SCAN's do, so it probably exaggerates differences between layers. The slab's free faces can set its gap. The melt's height is fixed by an assumed volume for each oxide, which the added thickness mostly repeats.", "note": "This is one small glass. Its step scatters from glass to glass by 0.6 to 1.2 V, depending on the layer, so only the mean of many is a prediction. A state's shares are as the DFT code divides it among the atoms, and another division would give other shares.", "zero_of_the_shifts": "The blank only adds HfO₂ to HfO₂, which should shift nothing, yet its vacuum step lies 0.26 ± 0.05 V from that of the stack with no layer, for an unknown cause. So the zero of these shifts is unsure by about that much, and those from the blank were mostly more negative than the measured ones.", "threshold_shift_of_all_cells_V": {"mean": -0.362, "standard_error": 0.067, "cells": 127, "mean_from_the_stack_with_no_layer": -0.097}, "r2SCAN": {"vacuum_step_hafnia_less_silica_eV": -1.041, "slab_gap_eV": 2.599, "highest_filled_state_shares": {"O": 0.96, "Si": 0.0, "Hf": 0.04, "Mo": 0.0, "Ge": 0.0}, "lowest_empty_state_shares": {"O": 0.38, "Si": 0.0, "Hf": 0.02, "Mo": 0.58, "Ge": 0.02}, "threshold_shift_V": -0.648, "largest_force_left_eV_per_angstrom": 0.679, "dopants": {"Ge": {"effective_coordination_number": 3.98, "oxygen_bond_angstrom": 1.751, "share_of_its_oxygens_on_Si": 0.21, "share_of_its_oxygens_on_Hf": 0.36}, "Mo": {"effective_coordination_number": 3.79, "oxygen_bond_angstrom": 1.764, "share_of_its_oxygens_on_Si": 0.07, "share_of_its_oxygens_on_Hf": 0.33}}, "Si_O_Si_bridges": 46, "oxygens_on_one_Si": 4, "O_O_bonds": 0}, "structure_from_the_learned_potentials": {"cell_angstrom": [10.5, 10.5, 30.0], "elements": "O O O O O O O O O Si O O Si Si O Si Si Si O O O O O O O Si O O O O O Si O O O O O O O O O O Si Si Si O Si O O O Si O O O Si Si O O Si Si Si O Si O Si Si O O Si O Si Si O Hf O O O O O O O Hf Hf O O O Hf Hf O Hf O O O Hf Hf O Hf O O O Hf O O O O O O Hf O O O O Hf O O Hf O Hf Hf O O O O Hf O Hf O O O O O Hf O Hf Hf O Hf Hf O Hf O Hf O O O O O O O O Mo O O O Ge O O O O O Mo O Ge Ge Ge O O O Mo O O Mo", "tags": "1001000100101011101011011101100011011110001100100000001011101111101100002221211212211121211222111111121212112122211111221221121112222212212221221111111111111111111111111111", "positions_angstrom": [[2.662, 2.676, 10.253], [7.977, 2.748, 6.892], [0.426, 9.484, 7.474], [2.746, 9.642, 12.466], [2.584, 2.646, 5.764], [4.185, 0.449, 6.225], [9.515, 9.741, 5.287], [1.592, 5.672, 9.865], [2.039, 4.202, 7.79], [7.746, 1.691, 8.087], [0.165, 9.828, 12.184], [6.371, 1.012, 7.63], [2.672, 1.244, 9.463], [0.568, 9.525, 5.847], [6.491, 3.381, 13.518], [5.401, 5.449, 9.692], [1.574, 5.8, 11.461], [9.56, 9.828, 8.262], [6.306, 9.96, 10.332], [1.297, 8.131, 5.35], [8.674, 6.087, 10.12], [4.188, 0.725, 9.612], [8.597, 4.931, 5.65], [8.704, 8.008, 11.906], [7.455, 1.887, 9.707], [2.555, 2.906, 11.873], [0.085, 3.268, 6.262], [6.266, 6.107, 13.34], [6.082, 6.821, 10.384], [8.351, 9.051, 7.506], [9.152, 0.88, 8.092], [5.559, 10.349, 6.883], [3.949, 2.846, 12.678], [0.155, 6.343, 11.897], [2.138, 6.81, 7.526], [1.675, 0.25, 10.271], [9.623, 9.328, 9.79], [6.023, 1.441, 11.928], [1.908, 4.362, 12.13], [9.245, 4.48, 8.234], [2.243, 1.184, 7.916], [7.773, 6.522, 7.601], [9.09, 6.436, 11.636], [3.434, 8.332, 11.785], [9.147, 3.828, 6.726], [1.614, 5.299, 5.467], [5.398, 2.309, 13.108], [8.038, 7.598, 5.264], [1.598, 0.23, 5.514], [6.657, 4.666, 8.861], [1.607, 3.85, 6.272], [4.051, 5.562, 8.784], [10.165, 6.702, 6.63], [6.602, 9.758, 5.743], [7.043, 0.803, 10.871], [1.216, 6.734, 6.191], [1.69, 1.63, 12.455], [4.792, 7.808, 12.474], [4.882, 9.759, 9.612], [2.69, 1.112, 6.347], [5.534, 6.459, 11.941], [2.546, 7.006, 11.869], [9.308, 9.438, 11.384], [3.834, 8.714, 10.261], [1.538, 0.104, 11.887], [8.066, 5.465, 8.782], [4.907, 5.04, 11.248], [8.342, 0.214, 11.627], [8.619, 6.443, 6.228], [5.19, 9.317, 8.115], [2.451, 5.576, 8.538], [8.099, 9.102, 5.894], [5.572, 3.996, 22.918], [4.102, 7.497, 24.306], [2.806, 2.25, 24.681], [4.217, 5.835, 20.621], [5.248, 9.246, 24.731], [6.929, 5.687, 21.097], [9.252, 4.917, 18.053], [8.101, 3.998, 22.728], [8.683, 7.032, 16.041], [6.688, 5.746, 23.209], [1.437, 2.25, 23.206], [8.09, 4.511, 15.328], [9.476, 5.615, 20.642], [1.738, 9.27, 21.086], [1.439, 9.248, 23.203], [0.423, 5.875, 19.024], [10.5, 2.246, 24.732], [3.167, 0.459, 20.578], [5.834, 7.874, 15.524], [2.807, 9.251, 24.678], [2.805, 5.753, 24.68], [4.102, 0.496, 24.308], [8.195, 4.058, 20.648], [6.953, 2.208, 21.105], [2.901, 4.106, 20.535], [4.287, 9.081, 20.594], [4.172, 2.452, 20.569], [3.935, 5.868, 16.026], [5.879, 9.338, 19.232], [2.852, 7.498, 22.721], [1.726, 2.163, 21.069], [5.246, 5.746, 24.731], [1.808, 0.424, 19.132], [8.056, 5.749, 24.685], [6.82, 7.47, 19.451], [5.757, 2.149, 19.363], [0.322, 3.999, 22.919], [6.957, 9.4, 21.021], [0.323, 7.499, 22.918], [0.0, 9.248, 24.731], [9.352, 7.498, 24.311], [1.305, 3.926, 19.275], [9.438, 2.441, 20.52], [5.748, 5.785, 19.202], [9.496, 9.206, 20.929], [0.429, 9.21, 19.416], [4.1, 3.996, 24.309], [8.102, 0.498, 22.726], [1.672, 5.779, 21.036], [8.058, 2.25, 24.686], [8.103, 7.497, 22.727], [0.539, 2.018, 19.358], [3.885, 4.531, 18.545], [6.689, 2.248, 23.211], [4.653, 7.638, 18.241], [7.038, 0.603, 19.11], [6.713, 3.962, 19.222], [2.851, 0.499, 22.722], [5.574, 0.498, 22.919], [9.354, 0.497, 24.31], [0.323, 0.498, 22.915], [1.437, 5.75, 23.205], [3.032, 7.493, 20.646], [5.248, 2.247, 24.736], [6.69, 9.248, 23.208], [8.383, 0.488, 20.617], [5.576, 7.497, 22.918], [9.352, 3.998, 24.312], [8.057, 9.251, 24.684], [8.417, 7.441, 20.636], [2.849, 3.998, 22.724], [10.499, 5.748, 24.733], [5.407, 2.376, 17.248], [5.122, 1.385, 14.456], [1.003, 0.504, 14.986], [0.728, 8.271, 14.678], [9.717, 7.568, 19.027], [2.776, 3.35, 16.104], [4.73, 1.1, 16.23], [0.621, 9.231, 17.219], [3.178, 8.598, 15.938], [0.427, 3.158, 14.661], [2.942, 4.853, 17.066], [2.989, 0.815, 16.378], [8.113, 9.62, 14.993], [5.494, 10.147, 16.703], [9.779, 0.398, 19.111], [1.758, 7.55, 19.132], [7.516, 8.447, 16.052], [6.551, 5.802, 17.318], [8.172, 5.46, 16.815], [7.378, 4.831, 13.78], [4.42, 7.462, 16.504], [1.42, 5.619, 17.264], [0.393, 2.252, 17.24], [7.535, 9.065, 17.669], [1.298, 2.235, 15.744], [4.545, 0.472, 19.056], [8.553, 5.227, 12.573], [1.492, 9.324, 15.723]]}, "structure_after_r2SCAN": {"cell_angstrom": [10.5, 10.5, 30.0], "elements": "O O O O O O O O O Si O O Si Si O Si Si Si O O O O O O O Si O O O O O Si O O O O O O O O O O Si Si Si O Si O O O Si O O O Si Si O O Si Si Si O Si O Si Si O O Si O Si Si O Hf O O O O O O O Hf Hf O O O Hf Hf O Hf O O O Hf Hf O Hf O O O Hf O O O O O O Hf O O O O Hf O O Hf O Hf Hf O O O O Hf O Hf O O O O O Hf O Hf Hf O Hf Hf O Hf O Hf O O O O O O O O Mo O O O Ge O O O O O Mo O Ge Ge Ge O O O Mo O O Mo", "tags": "1001000100101011101011011101100011011110001100100000001011101111101100002221211212211121211222111111121212112122211111221221121112222212212221221111111111111111111111111111", "positions_angstrom": [[2.639, 2.711, 10.242], [7.977, 2.748, 6.892], [0.426, 9.484, 7.474], [2.702, 9.674, 12.424], [2.584, 2.646, 5.764], [4.185, 0.449, 6.225], [9.515, 9.741, 5.287], [1.615, 5.686, 9.874], [2.039, 4.202, 7.79], [7.746, 1.691, 8.087], [0.136, 9.888, 12.168], [6.371, 1.012, 7.63], [2.658, 1.277, 9.46], [0.568, 9.525, 5.847], [6.548, 3.497, 13.228], [5.41, 5.483, 9.665], [1.571, 5.836, 11.466], [9.56, 9.828, 8.262], [6.27, 9.954, 10.323], [1.297, 8.131, 5.35], [8.625, 6.017, 10.183], [4.167, 0.741, 9.616], [8.597, 4.931, 5.65], [8.664, 8.052, 11.871], [7.44, 1.892, 9.697], [2.526, 2.949, 11.857], [0.085, 3.268, 6.262], [6.244, 6.272, 13.271], [6.073, 6.898, 10.283], [8.351, 9.051, 7.506], [9.152, 0.88, 8.092], [5.559, 10.349, 6.883], [3.94, 2.941, 12.619], [0.165, 6.447, 11.839], [2.138, 6.81, 7.526], [1.63, 0.309, 10.254], [9.626, 9.335, 9.788], [5.948, 1.437, 11.87], [1.846, 4.387, 12.138], [9.245, 4.48, 8.234], [2.243, 1.184, 7.916], [7.773, 6.522, 7.601], [9.086, 6.487, 11.664], [3.397, 8.376, 11.741], [9.147, 3.828, 6.726], [1.614, 5.299, 5.467], [5.409, 2.416, 12.994], [8.038, 7.598, 5.264], [1.598, 0.23, 5.514], [6.657, 4.666, 8.861], [1.607, 3.85, 6.272], [4.051, 5.562, 8.784], [10.165, 6.702, 6.63], [6.602, 9.758, 5.743], [7.006, 0.803, 10.849], [1.216, 6.734, 6.191], [1.681, 1.669, 12.464], [4.815, 7.949, 12.361], [4.845, 9.766, 9.6], [2.69, 1.112, 6.347], [5.533, 6.583, 11.852], [2.58, 7.005, 11.902], [9.282, 9.473, 11.371], [3.748, 8.734, 10.196], [1.509, 0.154, 11.864], [8.066, 5.465, 8.782], [4.921, 5.134, 11.232], [8.31, 0.239, 11.606], [8.619, 6.443, 6.228], [5.19, 9.317, 8.115], [2.451, 5.576, 8.538], [8.099, 9.102, 5.894], [4.661, 4.576, 22.679], [3.192, 8.077, 24.066], [1.896, 2.83, 24.441], [3.314, 6.406, 20.402], [4.338, 9.826, 24.492], [6.022, 6.267, 20.826], [8.25, 5.322, 18.2], [7.191, 4.578, 22.489], [7.931, 7.286, 15.947], [5.778, 6.326, 22.969], [0.527, 2.83, 22.966], [7.538, 4.684, 15.455], [8.587, 6.234, 20.565], [0.837, 9.858, 20.852], [0.528, 9.828, 22.964], [-0.463, 6.457, 18.959], [9.589, 2.826, 24.493], [2.224, 1.039, 20.344], [4.874, 8.351, 15.286], [1.897, 9.831, 24.438], [1.895, 6.333, 24.44], [3.191, 1.076, 24.069], [7.336, 4.676, 20.338], [6.057, 2.765, 20.853], [2.007, 4.661, 20.297], [3.386, 9.638, 20.33], [3.269, 3.052, 20.368], [2.91, 6.413, 15.804], [4.949, 9.899, 18.958], [1.942, 8.078, 22.481], [0.805, 2.712, 20.804], [4.336, 6.326, 24.491], [0.901, 0.986, 18.853], [7.146, 6.329, 24.445], [5.899, 8.057, 19.187], [4.86, 2.707, 19.173], [-0.589, 4.579, 22.679], [6.043, 9.968, 20.774], [-0.588, 8.079, 22.678], [-0.91, 9.828, 24.492], [8.442, 8.078, 24.071], [0.411, 4.479, 19.023], [8.526, 3.014, 20.254], [4.82, 6.362, 18.971], [8.582, 9.79, 20.704], [-0.506, 9.772, 19.198], [3.19, 4.576, 24.069], [7.192, 1.078, 22.487], [0.77, 6.342, 20.791], [7.148, 2.83, 24.446], [7.193, 8.077, 22.487], [-0.379, 2.584, 19.074], [2.931, 5.12, 18.319], [5.779, 2.828, 22.971], [3.724, 8.117, 18.017], [6.137, 1.138, 18.844], [5.757, 4.53, 18.98], [1.941, 1.079, 22.483], [4.663, 1.078, 22.679], [8.444, 1.077, 24.07], [-0.587, 1.078, 22.675], [0.527, 6.33, 22.965], [2.145, 8.074, 20.427], [4.338, 2.827, 24.496], [5.779, 9.828, 22.969], [7.465, 1.066, 20.373], [4.665, 8.077, 22.678], [8.441, 4.578, 24.073], [7.147, 9.831, 24.444], [7.472, 8.033, 20.416], [1.939, 4.578, 22.485], [9.589, 6.328, 24.494], [4.647, 2.847, 16.997], [5.165, 1.575, 14.396], [0.204, 0.747, 14.889], [-0.314, 8.427, 14.549], [8.792, 8.093, 18.847], [1.712, 3.962, 15.966], [4.162, 1.537, 15.939], [-0.461, 9.617, 17.051], [2.197, 9.127, 15.81], [-0.287, 3.327, 14.254], [1.908, 5.453, 16.891], [2.441, 1.613, 15.577], [7.286, 9.678, 14.61], [4.452, 10.541, 16.756], [8.864, 0.962, 18.872], [0.845, 8.125, 18.94], [6.658, 8.636, 15.774], [5.711, 6.337, 17.068], [7.344, 5.808, 16.789], [7.284, 4.958, 13.763], [3.474, 7.981, 16.281], [0.395, 6.247, 17.1], [-0.476, 2.66, 16.917], [6.637, 9.509, 17.26], [0.543, 2.597, 15.49], [3.632, 1.079, 18.898], [8.632, 5.377, 12.759], [0.418, 9.55, 15.554]]}, "run_times": ["melt and quench of 2 cells with the learned potential PET-MAD, 64 runs (172 atoms): 2,213 to 8,244 s each on 4 vCPUs (AMD EPYC, Intel Xeon).", "r²SCAN relaxation, 128 runs (172 atoms): 115 to 1,035 s each on 16 vCPUs (AMD EPYC, Intel Xeon).", "HSE06 single point, 4 runs (172 atoms): 483 to 725 s each on 16 vCPUs (AMD EPYC, Intel Xeon)."]}